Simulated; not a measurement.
{"formula": "Ta3MoFe2", "space_group": "P4/mmm", "property": "Bader charges", "method": {"name": "r²SCAN, with Bader's analysis of the density", "program": "our DFT code", "known_error": "In our tests on over 100 crystals, our DFT code's and VASP's mean charges of an element differed by 0.01 e in the median, and by about 0.3 e at most, in perchlorates, where our DFT code's match a calculation with all the electrons."}, "notes": ["Sites are numbered by element in the order of the structure's list, and are given only where an element's atoms differ by 0.05 e or more.", "A Bader charge is not an oxidation state: in a salt it's usually smaller, and in an alloy it also counts how the atoms share the space.", "Our own script averages the atoms' charges, and gives any maximum of the density on a bond between two like atoms of a non-metal or metalloid to those atoms.", "Electrons between the atoms, as in an electride, count as an atom's unless the density has a maximum there.", "The values leave out spin–orbit coupling.", "The remaining notes are on the crystal's structure and ground state.", "r²SCAN puts the magnetic metals Cr, Fe and Co too low in energy beside many of their compounds, so one that has been made can seem unstable, most of all where that element is among its competing phases.", "r²SCAN can give a metal moments that are too large, or that the real one lacks, and can choose the wrong order."], "structure": {"cell": {"a": 3.142, "c": 9.206}, "sites": [["Ta", "1a", 0, 0, 0], ["Ta", "2g", 0, 0, 0.327], ["Mo", "1d", 0.5, 0.5, 0.5], ["Fe", "2h", 0.5, 0.5, 0.1588]], "relaxed_in": "r²SCAN", "starting_structure": "a calculated one from the Alexandria database"}, "values": {"mean_charges_e": {"Ta": 0.74, "Mo": -0.63, "Fe": -0.79}, "charges_of_unlike_sites_e": {"Ta1": 0.8, "Ta2": 0.71}, "mean_basin_volumes_Å3": {"Ta": 15.0, "Mo": 17.0, "Fe": 14.4}}, "ground_state": {"method": "r²SCAN", "program": "our DFT code", "energy_above_hull_meV_per_atom": 59, "magnetic_order": "antiferromagnetic"}, "run_times": {"this_property": ["Our DFT code, r²SCAN single point with Bader charges (12 atoms, 484 k-points, spin-polarised): 45 s on 16 vCPUs (AMD EPYC)."]}}